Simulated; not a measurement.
{"formula": "Ca2Bi2O5", "space_group": "P2_1/c", "property": "point defect", "of": {"defect": "Bi vacancy"}, "method": {"name": "HSE06 supercell at one k-point, with the atoms held where r²SCAN left them after a search in PBEsol, and corrected for its size", "program": "VASP 6.6.1, with our DFT code for the band gap and the permittivities, and pydefect 0.10.1 for the correction", "known_error": "This sort of defect wasn't checked systematically, but donors' levels deeper than 0.1 eV were 0.3 eV from measured ones on average, and anion vacancies' 0.5 eV; it binds localised holes less deeply than our study in r²SCAN, by up to 2 eV in the widest gaps."}, "notes": ["Charges from +3 to −3 were calculated, in a supercell of 72 atoms whose images lie 10.6 Å apart. There, at one mean-value k-point, away from Γ, VASP relaxed 49 defect structures with PBEsol, and then, with r²SCAN, the best at each charge that the defect held. A relaxation stops, often at its first step in the second functional, once it is predicted to gain under 4 meV more in the first or 8 meV in the second, and that gain is counted. One that runs out of steps may have up to 50 meV left. The size correction (after Kumagai and Oba) uses a static permittivity taken as 28 to over 200 by axis. In our DFT code's perturbation theory with r²SCAN a polar vibration is imaginary, at 42i cm⁻¹, so the crystal has no static permittivity of its own, and that vibration is taken as real and very soft.", "Only the nearest neighbours are listed, so longer bonds may be left out.", "In such a compound of Bi, HSE06's gap may be too wide as well as too narrow, and the levels' depths err with it.", "The remaining notes are on the crystal's structure and ground state.", "With spin–orbit coupling a gap in r²SCAN is usually too narrow, so it needn't be nearer the real one than the gap without."], "caution": "Some of these results are doubtful; see the notes after them.", "values": {"host_band_gap_eV": 2.89, "stable_charges": null, "transition_levels": [{"charges": "+1/-1", "above_valence_band_eV": null, "below_conduction_band_eV": null}, {"charges": "-1/-3", "above_valence_band_eV": 1.03, "below_conduction_band_eV": 1.86}]}, "structure": {"cell": {"a": 7.034, "b": 6.665, "c": 6.243, "beta": 104.15}, "sites": [["Ca", "4e", 0.3892, 0.0811, 0.2093], ["Bi", "4e", 0.1235, 0.6187, 0.2297], ["O", "2a", 0, 0, 0], ["O", "4e", 0.3104, 0.6779, 0.9396], ["O", "4e", 0.3339, 0.1041, 0.8197]], "relaxed_in": "r²SCAN", "starting_structure": "a guess, made by putting other elements into another crystal's structure, and relaxing or resizing it with learned potentials"}, "ground_state": {"method": "r²SCAN", "program": "our DFT code", "energy_above_hull_meV_per_atom": 51, "magnetic_order": "none"}, "notes_on_the_results": {"notes": ["By its imaginary polar vibration the perfect crystal would distort at 0 K, and these numbers are for the undistorted form.", "VASP then ran HSE06 on five of the defect's structures and on the perfect cell, with the atoms held. Those are the states that were stable in r²SCAN or might become so, and the hybrid hasn't tested any other charge. The valence-band top is the perfect cell's highest level, moved by r²SCAN's step from its k-point to the true top, and the gap of 2.9 eV is HSE06's by our DFT code. These values leave out spin–orbit coupling, which narrows the ground state's gap by 0.15 eV.", "As the Fermi level rises through the gap, the defect's charge seems to go from +1 to −1, then −3. (+1/−1) isn't settled: at a charge of 0, its hole might trap itself in so polar a crystal, and no distortion that would trap it was calculated. Whatever that state's energy, the charges +1 and −1 cross 0.58 eV above the valence-band top and 2.31 eV below the conduction-band bottom, so the acceptor level is at least that deep. The charge of +1 may not be stable at all, since the state at a charge of 0 may lie lower. (−1/−3) lies 1.03 eV above the valence-band top and 1.86 eV below the conduction-band bottom. It takes more than one electron at once (negative U), and there the charge −2 lies 0.26 eV higher.", "Counting from the valence-band top, the study from r²SCAN's energies, in the same gap, has (+1/−1) unsettled at 0.37 eV; (−1/−2) unsettled at 0.66 eV; (−2/−3) at 1.06 eV. That study's energy at a charge of −2 isn't plain r²SCAN's, whose self-interaction tends to spread a carrier. The trapped hole's energy is taken from its orbital, as calculated in the same structure without that carrier. Not all of that study's levels are settled.", "At a charge of −3, its 4 nearest O (at first 2.08 to 2.52 Å away) move by 0.1 to 0.3 Å outwards. At a charge of −1, its 4 nearest O (at first 2.08 to 2.52 Å away) move by up to 0.3 Å outwards and 0.3 Å inwards, and two O have formed a bond of 1.50 Å. At a charge of +1, one O atom nearby moves 2.8 Å, into the empty site, and then has 2 O at 1.44 to 1.49 Å.", "At a charge of +1, HSE06 leaves a force of 1.2 eV/Å, net of any in the perfect cell, on an atom, so that state might gain up to some tenths of an eV by relaxing. With self-interaction taken out, the study in r²SCAN traps a hole 1.06 eV from the valence-band top, at a charge of −2. Methods can differ by half an eV or more on such a carrier, even on one structure.", "At a charge of +3 at least one starting structure didn't settle, or rearranged the whole cell, and is left out. At a charge of −1 or above, the vacancy's holes can bond the anions around it in many ways. So further starting structures brought those anions together, or moved one towards the empty site. The most promising new structures, if any, were also relaxed in r²SCAN, and count where it finds them clearly lower. A still lower one isn't ruled out.", "The remaining notes are on the crystal's structure and ground state.", "Another structure of this formula, one from the Materials Project in space group P-1, lies 44 meV per atom below the crystal.", "Without spin–orbit coupling, a wide gap in r²SCAN of an oxide of Bi is typically within about 10% of the measured edge of absorption."]}, "run_times": {"this_property": ["Our DFT code, r²SCAN single point (18 atoms, 36 k-points): 10 s on 4 vCPUs (Intel Xeon).", "Our DFT code, HSE06 single point (18 atoms, 36 k-points): 81 s on 16 vCPUs (AMD EPYC).", "Our DFT code, r²SCAN single point with band energies (18 atoms, 80 k-points, bands at 4 k-points): 19 s on 4 vCPUs (Intel Xeon).", "Our DFT code, r²SCAN DFPT Γ-point phonons, permittivity and Born charges with their ground state (18 atoms, 60 k-points, further k-points of its own for the field's response): 74 s on 16 vCPUs (AMD EPYC).", "pydefect, finite-size charge corrections, 68 runs: 2 to 5 s each on 4 vCPUs, summing to 4.0 min.", "Its runs, timed or not, include those on the perfect crystal, and the semilocal search for the defect's structures."]}}